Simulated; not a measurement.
{"compound": "Ti2(C10H15N)2(NMe2)4", "formula": "C28H54N6Ti2", "g_per_mol": 570.5, "ligands_with_charges_guessed_from_their_bond_lengths": {"C10H15N": "[N-2]C12CC3CC(CC(C3)C1)C2, bound by 1 N to 2 metal atoms", "NMe2": "C[N-]C, bound by 1 N"}, "crystal": "The start is a measured structure (at 180 K, Lorber and Vendier, 2013, doi:10.1039/c3dt50840d; COD 7021662). As it's used here, it's in P2_1/c and is made of molecules, with 2 C28H54N6Ti2 in a primitive cell.", "method": "Plane-wave PAW DFT in VASP 6.6.1, at 520 eV, without spin–orbit coupling. rev-vdW-DF2 relaxed the crystal, with its cell and in its starting symmetry unless a mode at Γ proved clearly unstable, and the free molecule. r²SCAN-D4, r²SCAN+rVV10 and, in all but the dearest crystals, PBE0-D4 are single points on those structures. The compound is taken to stay this crystal and to evaporate whole: melting, other crystal forms, the loss of a ligand and decomposition weren't calculated, so a value doesn't show that it can be sublimed. Each molecule is in a cube that keeps it over 9 Å from its images, with a dipole correction. The crystal's k-mesh is 2×2×1 for its energies, in a primitive cell of 8.7×10.1×18.3 Å, and repeats over at least 10.5 Å for its relaxation. PBE0's exact exchange is cut off at 7 Å in both phases. No other size of molecule was tried in the vapour. Its vibrations weren't calculated, so it has no vapour pressure, and the crystal's stability is untested.", "known_errors": ["In a check against measurements, rev-vdW-DF2 met our marks for enthalpies and temperatures, but missed our mark for changes between like compounds. They're mostly halides, carbonyls, cyclopentadienyls and β-diketonates, with no amide or alkoxide. Some vibrations, single points and gases' shapes were redone after its first scores.", "On 69 measured crystals the enthalpy's mean error was 13% in rev-vdW-DF2, 13% in r²SCAN-D4, 19% in r²SCAN+rVV10 and 11% in PBE0-D4, with biases of +8%, +3%, +17% and +3%. Part of that is the measurements', as two of one compound differ by 13% on average, in the 39 that have several. In rev-vdW-DF2 the change between 92 like pairs was off by 14 kJ/mol (81% of its mean size), with the right sign in 40 of the 53 changes of 10 kJ/mol or more.", "On 29, the kelvins at which a measured pressure is reached were off by 8%, 12%, 8% and 12%, in that order of methods, and the pressures by a mean 1.0, 1.6, 1.0 and 1.7 powers of ten. For the 16 metal-organics, hypothetical packings included, log10 of the calculated pressure over the measured one averaged +1.2, +1.9, +0.1 and +2.4, and 9 M(acac)3's entropies of sublimation were 12 to 20% too high, which r²SCAN+rVV10's high enthalpies offset.", "Hypothetical packings were off by 24% in 25 enthalpies and 15% in 6 temperatures, in rev-vdW-DF2. The worst temperature, ZrBr4's, was off by -44%.", "A second DFT program, our DFT code, repeated 44 early crystals' static energies on the same structures. It differed by a mean 1.5% in r²SCAN+rVV10, but was always lower in rev-vdW-DF2: by 4 to 7% for compounds with carbon, and by up to 18% for halides.", "In small crystals, 680 eV (six tested) or finer grids (five) moved the static energies by 0.6% at most. Another 3 Å on the least vacuum and the mesh's least repeat (eleven) moved them by up to 0.3%, or 2% in SbI3. A larger cell for the vibrations moved six crystals' entropies by up to 1.6%, and their lowest optical modes by up to 7%, but in 39 whose first cell had forces of over 0.04 eV/Å it moved the entropy by up to 6%, and in 17 of those a low mode by 10 to 58%. ", "For a random 30 early molecules of over 35 atoms, a longer search of the gas's shapes, from another seed, gained at most 0.6 kJ/mol (0.3% of the static energy). "], "spin": {"net_unpaired_electrons": "0", "about": "The lowest that was found in r²SCAN, for the molecule in its starting shape. It's held in both phases, with the crystal's molecules parallel. The others may differ in a metal's own spin, and so needn't be a ladder of couplings. The monomer's spin was chosen separately.", "others_in_kJ_per_mol_above_it": {"2": 220, "4": 541, "6": 897}}, "sublimation": [{"change": "Ti2(C10H15N)2(NMe2)4, crystal → Ti2(C10H15N)2(NMe2)4, gas", "static_energy_kJ_per_mol": {"rev-vdW-DF2": 175.0, "r²SCAN-D4": 153.5, "r²SCAN+rVV10": 182.4, "PBE0-D4": 143.0, "range": "39.4 kJ/mol, 24% of their mean size"}, "enthalpy_at_298_K_kJ_per_mol_guessed_as_2RT_less": {"rev-vdW-DF2": 170.0, "r²SCAN-D4": 148.5, "r²SCAN+rVV10": 177.4, "PBE0-D4": 138.1, "range": "39.3 kJ/mol, 25% of their mean size"}}, {"change": "1/2 Ti2(C10H15N)2(NMe2)4, crystal → TiC14H27N3 (the monomer), gas", "static_energy_kJ_per_mol": {"rev-vdW-DF2": 290.1, "r²SCAN-D4": 289.4, "r²SCAN+rVV10": 309.8, "PBE0-D4": 278.7, "range": "31.1 kJ/mol, 11% of their mean size"}, "enthalpy_at_298_K_kJ_per_mol_guessed_as_2RT_less": {"rev-vdW-DF2": 285.1, "r²SCAN-D4": 284.5, "r²SCAN+rVV10": 304.9, "PBE0-D4": 273.8, "range": "31.1 kJ/mol, 11% of their mean size"}}], "parts_of_the_first_static_energy_kJ_per_mol": {"parting_the_rigid_molecules_in_rev-vdW-DF2": 181.4, "their_relaxing_in_the_gas_in_rev-vdW-DF2": -6.4, "the_D4_term_of_r²SCAN-D4": 110.4, "the_D4_term_of_PBE0-D4": 168.8}, "in_rev-vdW-DF2": {"mean_bonds_Å": {"measured": {"Ti–N": 1.914, "Ti to Ti (bridged, and perhaps no bond)": 2.802}, "relaxed_crystal": {"Ti–N": 1.928, "Ti to Ti (bridged, and perhaps no bond)": 2.807}, "gas": {"Ti–N": 1.93, "Ti to Ti (bridged, and perhaps no bond)": 2.805}}, "crystal": {"density_g_per_cm3": 1.259, "short_contacts_between_molecules_Å": {"H···H": 2.19, "C···H": 2.89, "C···C": 3.62}, "space_group": "P2_1/c", "hall_symbol": "-P 2ybc", "cell_Å_and_degrees": [8.68, 18.299, 10.061, 90.0, 109.593, 90.0], "fractional_sites": "Ti 0.5277 0.5574 0.0976; N 0.4342 0.5639 0.2461; N 0.6572 0.6428 0.0952; N 0.3692 0.5345 0.9173; C 0.2710 0.5420 0.2384; C 0.5261 0.5965 0.3810; C 0.6250 0.7129 0.1482; C 0.7950 0.6451 0.0444; C 0.0877 0.6190 0.5098; C 0.9372 0.6511 0.6752; C 0.1758 0.7275 0.6707; C 0.1135 0.5390 0.7183; C 0.3522 0.6151 0.7130; C 0.2014 0.6468 0.8787; C 0.9969 0.5878 0.6047; C 0.2354 0.6643 0.5994; C 0.0848 0.6962 0.7655; C 0.2634 0.5829 0.8098; H 0.2054 0.5176 0.1347; H 0.1982 0.5893 0.2535; H 0.2740 0.5011 0.3209; H 0.6492 0.6132 0.3833; H 0.5420 0.5580 0.4701; H 0.4637 0.6458 0.4031; H 0.5192 0.7093 0.1851; H 0.5974 0.7558 0.0652; H 0.7315 0.7325 0.2377; H 0.8133 0.5914 0.0025; H 0.9101 0.6599 0.1300; H 0.7763 0.6862 0.9588; H 0.0037 0.6533 0.4257; H 0.1295 0.5740 0.4570; H 0.8680 0.6298 0.7415; H 0.8528 0.6861 0.5935; H 0.0944 0.7639 0.5897; H 0.2809 0.7610 0.7345; H 0.0510 0.5154 0.7879; H 0.1565 0.4925 0.6694; H 0.3984 0.5697 0.6643; H 0.4600 0.6464 0.7790; H 0.3078 0.6789 0.9449; H 0.1390 0.6243 0.9492; H 0.8910 0.5551 0.5407; H 0.3005 0.6867 0.5309; H 0.0423 0.7414 0.8175"}, "gas": {"Ti2(C10H15N)2(NMe2)4": {"search": "The learned potential OrbMol-v2 relaxed 40 shaken starts, with any groups turned, and no other isomer tried. DFT relaxed the shape that it has in the crystal's start, and the potential's lowest. They ended within 0.3 kJ/mol.", "ligand_atoms_at_bonding_distance": "Ti has 4 N (×2)", "dipole_D": 0.0, "structure_Å": "Ti -1.103 -0.481 -0.721; Ti 1.103 0.481 0.721; N -2.331 -1.810 -0.047; N -1.566 0.110 -2.499; N 2.331 1.810 0.047; N 1.566 -0.110 2.499; N 0.760 -0.946 -0.532; N -0.760 0.946 0.532; C -2.009 -2.913 0.837; C -3.746 -1.752 -0.365; C -1.371 1.438 -3.046; C -2.126 -0.810 -3.472; C 3.746 1.752 0.365; C 2.009 2.913 -0.837; C 2.126 0.810 3.472; C 1.371 -1.438 3.046; C 2.285 -2.581 -4.218; C 4.260 -1.719 -2.928; C 3.253 -3.945 -2.344; C -2.285 2.581 4.218; C -4.260 1.719 2.928; C -3.253 3.945 2.344; C 2.013 -0.631 -2.659; C 1.009 -2.854 -2.075; C 2.978 -1.995 -0.789; C -2.013 0.631 2.659; C -1.009 2.854 2.075; C -2.978 1.995 0.789; C 2.963 -1.321 -3.652; C 1.956 -3.548 -3.069; C 3.931 -2.686 -1.778; C -2.963 1.321 3.652; C -1.956 3.548 3.069; C -3.931 2.686 1.778; C 1.664 -1.582 -1.491; C -1.664 1.582 1.491; H -2.539 -2.826 1.810; H -0.929 -2.942 1.038; H -2.303 -3.888 0.393; H -4.364 -1.599 0.546; H -4.096 -2.691 -0.842; H -3.960 -0.921 -1.058; H -0.968 2.114 -2.277; H -2.325 1.868 -3.417; H -0.663 1.429 -3.902; H -1.454 -0.940 -4.348; H -3.102 -0.449 -3.861; H -2.289 -1.805 -3.025; H 3.960 0.921 1.058; H 4.364 1.599 -0.546; H 4.096 2.691 0.842; H 0.929 2.942 -1.038; H 2.303 3.888 -0.393; H 2.539 2.826 -1.810; H 2.289 1.805 3.025; H 1.454 0.940 4.348; H 3.102 0.449 3.861; H 0.968 -2.114 2.277; H 2.325 -1.868 3.417; H 0.663 -1.429 3.902; H 2.951 -3.075 -4.949; H 1.360 -2.302 -4.755; H 4.763 -0.818 -2.532; H 4.960 -2.198 -3.637; H 3.935 -4.459 -3.045; H 3.028 -4.654 -1.527; H -2.951 3.075 4.949; H -1.360 2.302 4.755; H -4.763 0.818 2.532; H -4.960 2.198 3.637; H -3.935 4.459 3.045; H -3.028 4.654 1.527; H 2.475 0.282 -2.243; H 1.075 -0.328 -3.158; H 0.067 -2.571 -2.582; H 0.745 -3.534 -1.245; H 2.736 -2.665 0.056; H 3.458 -1.092 -0.366; H -2.475 -0.282 2.243; H -1.075 0.328 3.158; H -0.067 2.571 2.582; H -0.745 3.534 1.245; H -2.736 2.665 -0.056; H -3.458 1.092 0.366; H 3.197 -0.624 -4.477; H 1.464 -4.451 -3.472; H 4.860 -2.969 -1.252; H -3.197 0.624 4.477; H -1.464 4.451 3.472; H -4.860 2.969 1.252"}, "TiC14H27N3 (the monomer)": {"search": "The learned potential OrbMol-v2 relaxed 40 shaken starts, with its groups turned and its ligands swung about the metal. DFT relaxed the shape that it has in the crystal's start, and the potential's lowest. They ended within 0.3 kJ/mol. A longer search with the potential, from another seed, then proposed a form. DFT relaxed that, which gained under 0.3 kJ/mol, if anything.", "net_unpaired_electrons": 0, "ligand_atoms_at_bonding_distance": "Ti has 3 N", "dipole_D": 2.17, "structure_Å": "Ti 0.950 1.817 -0.356; N -0.102 0.511 -0.029; N 1.324 1.897 -2.254; N 2.347 1.905 0.995; C 0.874 1.025 -3.324; C 2.263 2.892 -2.749; C 3.569 2.674 0.817; C 2.415 1.124 2.221; C -3.461 -1.958 0.960; C -1.933 -3.327 -0.486; C -1.425 -3.038 1.955; C -2.020 -0.834 -0.762; C -1.514 -0.545 1.679; C 0.016 -1.914 0.233; C -2.847 -2.090 -0.443; C -2.339 -1.802 2.000; C -0.809 -3.172 0.552; C -0.880 -0.652 0.270; H 0.170 0.281 -2.932; H 1.726 0.492 -3.795; H 0.370 1.601 -4.128; H 2.569 3.592 -1.951; H 1.815 3.502 -3.559; H 3.187 2.430 -3.156; H 3.545 3.265 -0.113; H 4.462 2.018 0.769; H 3.729 3.382 1.657; H 1.499 0.534 2.348; H 2.539 1.779 3.108; H 3.282 0.430 2.208; H -4.072 -2.849 1.193; H -4.135 -1.082 0.997; H -1.500 -3.441 -1.497; H -2.519 -4.239 -0.277; H -2.003 -3.946 2.204; H -0.625 -2.943 2.712; H -1.578 -0.908 -1.771; H -2.658 0.068 -0.748; H -2.149 0.359 1.714; H -0.709 -0.410 2.423; H 0.836 -1.788 0.961; H 0.476 -1.991 -0.769; H -3.652 -2.199 -1.192; H -2.779 -1.703 3.009; H -0.149 -4.058 0.520"}}}, "run_times": ["r²SCAN single point on a molecule, to choose its spin, in VASP, 5 runs (90 atoms): 78 to 329 s each on 32 vCPUs (AMD EPYC).", "rev-vdW-DF2 relaxation of a crystal and its cell in VASP (180 atoms): 2,554 s on 16 vCPUs (AMD EPYC).", "single points on a crystal, up to r²SCAN+rVV10, in VASP (180 atoms): 1,208 s on 16 vCPUs (AMD EPYC).", "single points on a crystal, up to PBE0, in VASP (180 atoms): 7,023 s on 16 vCPUs (AMD EPYC).", "rev-vdW-DF2 single point on a molecule in its crystal's shape, in VASP (90 atoms): 278 s on 32 vCPUs (AMD EPYC).", "a search of a molecule's shapes, with the learned potential OrbMol-v2, 3 runs (45 to 90 atoms): 120 to 421 s each on 8 vCPUs (AMD EPYC, Intel Xeon).", "rev-vdW-DF2 relaxation of a molecule in VASP, 2 runs (90 atoms): 696 to 930 s each on 32 vCPUs (AMD EPYC).", "single points on a molecule, up to r²SCAN+rVV10, in VASP (90 atoms): 663 s on 32 vCPUs (Intel Xeon).", "single points on a molecule, up to PBE0, in VASP (90 atoms): 755 s on 32 vCPUs (AMD EPYC).", "r²SCAN single point on a molecule, to choose its spin, in VASP, 2 runs (45 atoms): 129 to 155 s each on 16 vCPUs (AMD EPYC).", "rev-vdW-DF2 relaxation of a molecule in VASP, 3 runs (45 atoms): 1,412 to 1,485 s each on 16 vCPUs (AMD EPYC, Intel Xeon).", "single points on a molecule, up to r²SCAN+rVV10, in VASP (45 atoms): 493 s on 16 vCPUs (AMD EPYC).", "single points on a molecule, up to PBE0, in VASP (45 atoms): 527 s on 16 vCPUs (AMD EPYC)."]}